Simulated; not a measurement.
{"formula": "Sr2FeHfO6", "space_group": "C2/m", "property": "altermagnetism and spin splitting", "method": {"name": "r²SCAN+U (U = 2.5 eV on Fe)", "program": "dft", "known_error": "Its classing of a given order agreed with a second analysis for all 137 antiferromagnets in our tests, so it is as sure as the calculated order and structure."}, "notes": ["The values leave out spin–orbit coupling.", "The remaining notes are on the crystal's structure and ground state.", "r²SCAN+U can choose the wrong magnetic order, or give one to a crystal that really has none."], "caution": "The crystal's structure or ground state is in some doubt; see the notes after the results.", "values": {"is_altermagnet": false, "largest_spin_moment_within_a_sphere_μB": 3.48}, "structure": {"cell": {"a": 9.769, "b": 5.612, "c": 9.728, "beta": 109.34}, "sites": [["Sr", "4i", 0.122, 0, 0.3776], ["Sr", "4i", 0.3752, 0, 0.1301], ["Fe", "2a", 0, 0, 0], ["Fe", "2d", 0, 0.5, 0.5], ["Hf", "4i", 0.2537, 0, 0.7529], ["O", "4i", 0.1558, 0, 0.9037], ["O", "4i", 0.3672, 0, 0.6022], ["O", "8j", 0.1019, 0.2384, 0.1336], ["O", "8j", 0.117, 0.2529, 0.6325]], "relaxed_in": "r²SCAN+U (U = 2.5 eV on Fe)", "starting_structure": "a calculated one from the Materials Project"}, "ground_state": {"method": "r²SCAN+U", "program": "dft", "energy_above_hull_meV_per_atom": 49, "magnetic_order": "antiferromagnetic"}, "notes_on_the_results": {"notes": ["In the calculated order, spins are opposed in all of the Fe1–Fe2 pairs at 5.62 Å and in all of the Fe1–Fe1 pairs at 5.63 Å. An element's sites are numbered as they come in the structure. The real crystal's pattern can be another.", "It isn't an altermagnet, since a translation takes one spin's atoms to the other's, which makes the two spins' bands the same at every k-point. None of the orders that were searched is one.", "The remaining notes are on the crystal's structure and ground state.", "The crystal comes out as a metal with its U, which suits insulators: a U favours moments, and an order of charges or orbitals that would open a gap can be missed."]}}